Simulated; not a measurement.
{"formula": "Pb3ZrF10", "space_group": "Cmcm", "property": "orbital make-up of the electronic states", "method": {"name": "r²SCAN, with Löwdin's projections of the states", "program": "our DFT code", "known_error": "In our tests on 61 crystals, our DFT code and VASP agreed within 0.05 eV on a centre and 1 point on a share nine times in ten, but another choice of orbitals often changes a share by 10 to 60% of itself, and typically moves a centre by 0.1 eV, or by 0.3 for an early metal's d and 0.7 for a metal's p."}, "notes": ["Our DFT code projects the states on free atoms' orbitals, made orthogonal by Löwdin's method, and our own script averages over energy, so counts and shares are approximate.", "A shell's centre is the mean energy of the middle 80% of its filled states, over all its element's atoms, and its marks are the means around their 10% and 90% points. Its count includes its share of the bonds, so a formally empty shell has one too.", "What a shell has below the lowest energy that is counted, as in the 2s bands of N, O and F, is left out, so its count can be short.", "Energies are from the valence-band top, and states are counted down to −12 eV, or −17 for Pb 6s. A shell may have gaps between its marks, so its centre is a mean and needn't be a level. Weight in a distant band can pull a mark far out, and the centre too.", "The shares of the highest filled and the lowest empty state are means over any states that are degenerate with them. Those within 0.3 eV can differ, since a flatter band nearby can outweigh that state.", "The rest of the states lies in shells that aren't named, such as most elements' outer s, or in no orbital, as between the atoms. Most metals' empty p shells aren't projected on, so their neighbours' counts and shares take in part of that weight.", "These states are calculated without spin–orbit coupling, which would split Pb 6p.", "The remaining notes are on the crystal's structure and ground state.", "The gap of a halide in r²SCAN is typically 25 to 35% too narrow, by our tests.", "With spin–orbit coupling a gap in r²SCAN is usually too narrow, so it needn't be nearer the real one than the gap without."], "values": {"filled_shells": {"Pb 6s": {"electrons_per_atom": 1.9, "centre_eV": -4.17, "lower_mark_eV": -6.3, "upper_mark_eV": -0.2}, "Pb 6p": {"electrons_per_atom": 0.6, "centre_eV": -3.22, "lower_mark_eV": -4.2, "upper_mark_eV": -1.9}, "Zr 4d": {"electrons_per_atom": 1.5, "centre_eV": -3.73, "lower_mark_eV": -4.6, "upper_mark_eV": -2.4}, "F 2p": {"electrons_per_atom": 5.6, "centre_eV": -2.47, "lower_mark_eV": -4.2, "upper_mark_eV": -1.1}}, "shares_within_0.3_eV_of_the_valence_band_top_percent": {"F 2p": 63, "Pb 6s": 34, "Pb 6p": 1, "the rest": 1}, "shares_within_0.3_eV_of_the_conduction_band_bottom_percent": {"Pb 6p": 59, "Zr 4d": 27, "F 2p": 4, "Pb 6s": 1, "the rest": 9}, "shares_of_the_highest_filled_state_percent": {"F 2p": 65, "Pb 6s": 33, "Pb 6p": 1, "the rest": 1}, "shares_of_the_lowest_empty_state_percent": {"Pb 6p": 65, "Zr 4d": 21, "F 2p": 3, "the rest": 10}}, "structure": {"cell": {"a": 10.547, "b": 12.744, "c": 6.013}, "sites": [["Pb", "4c", 0, 0.1115, 0.25], ["Pb", "8g", 0.2151, 0.394, 0.25], ["Zr", "4c", 0, 0.6821, 0.25], ["F", "8e", 0.1363, 0, 0], ["F", "8f", 0, 0.3981, 0.0457], ["F", "8g", 0.167, 0.5899, 0.25], ["F", "16h", 0.121, 0.2256, 0.5394]], "relaxed_in": "r²SCAN", "starting_structure": "a measured one from the Crystallography Open Database"}, "ground_state": {"method": "r²SCAN", "program": "our DFT code", "energy_above_hull_meV_per_atom": 0, "magnetic_order": "none"}, "run_times": {"this_property": ["Our DFT code, r²SCAN single point with density of states (28 atoms, 36 k-points, 441-point k-mesh for the density of states): 32 s on 16 vCPUs (AMD EPYC)."]}}